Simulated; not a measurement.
{"material": "amorphous Al₇₄Hf₂₆ oxide", "nominal_atomic_percent": {"Al": 28.14, "Hf": 9.89, "O": 61.98}, "how_its_cells_were_made": "The learned potential PET-MAD-S 1.6 cooled 6 melts of about 100 atoms (starting temperature 3600 to 4300 K) at 80 to 96 K/ps, with its pressure corrected to DFT's, to 45% of their starting temperature, and then to 300 K in a few ps. VASP, in r²SCAN+rVV10 without spin, then relaxed each glass's atoms and volume at 0 K. Springs kept the hot anions from pairing. So fast a quench leaves more disorder than a real glass has, and the composition may really crystallise or unmix.", "cell": "Number 3 of 6. One cell's values scatter about the glass's.", "atoms_in_the_cell": {"Al": 28, "Hf": 10, "O": 62}, "structure": {"method": "A learned potential's quench, last relaxed in r²SCAN+rVV10 by our DFT code.", "cubic_cell_side_angstrom": 10.513, "positions_angstrom": {"Al": [[7.4, 4.26, 10.14], [0.35, 5.04, 4.46], [4.47, 5.63, 2.97], [7.05, 3.97, 2.4], [2.65, 3.6, 0.99], [5.26, 10.36, 7.86], [8.25, 9.77, 9.14], [4.84, 8.22, 6.18], [3.07, 0.52, 1.96], [3.02, 3.53, 3.89], [6.34, 0.42, 5.47], [9.85, 7.49, 3.42], [2.72, 6.25, 5.8], [4.87, 5.7, 8.06], [9.74, 2.53, 8.57], [0.54, 0.12, 10.5], [4.12, 2.52, 6.95], [8.23, 9.0, 1.36], [2.73, 1.35, 9.26], [10.07, 10.06, 4.19], [9.68, 5.71, 1.46], [9.22, 0.56, 6.71], [2.29, 9.11, 4.56], [3.35, 6.64, 0.15], [6.58, 3.7, 7.84], [0.81, 1.76, 2.58], [9.91, 2.94, 0.78], [2.45, 8.82, 8.5]], "Hf": [[1.59, 1.81, 5.69], [6.4, 6.78, 0.24], [8.39, 3.17, 5.59], [10.18, 7.77, 6.57], [5.87, 1.17, 10.49], [7.75, 1.14, 2.71], [9.54, 7.35, 9.73], [6.89, 6.23, 5.11], [5.21, 9.06, 2.82], [1.36, 5.4, 8.83]], "O": [[8.21, 3.03, 7.58], [6.6, 10.38, 9.01], [6.19, 5.29, 3.46], [9.56, 1.69, 1.97], [8.91, 8.47, 8.03], [8.3, 5.94, 10.49], [1.29, 3.59, 4.42], [9.28, 4.73, 5.0], [0.21, 1.14, 4.15], [6.06, 9.5, 6.4], [5.54, 6.66, 6.67], [2.19, 0.0, 5.54], [5.61, 7.79, 4.41], [4.24, 6.9, 1.71], [4.65, 10.5, 1.31], [7.67, 8.3, 10.15], [3.69, 4.14, 2.33], [4.06, 9.01, 7.74], [3.49, 2.73, 5.36], [2.21, 7.57, 9.74], [8.81, 9.74, 3.01], [9.06, 0.66, 8.41], [0.97, 6.24, 5.6], [4.41, 0.9, 9.01], [10.25, 2.01, 6.6], [6.86, 4.43, 6.07], [9.75, 9.69, 5.86], [8.8, 4.24, 1.86], [2.77, 4.97, 10.39], [6.63, 5.27, 8.78], [2.61, 1.86, 3.08], [4.76, 6.74, 9.58], [3.23, 7.89, 5.41], [4.81, 3.93, 7.66], [6.42, 2.84, 9.49], [10.25, 6.39, 8.1], [6.12, 0.11, 3.75], [8.92, 3.39, 9.96], [7.41, 0.07, 0.98], [3.25, 9.54, 3.15], [6.63, 8.09, 1.82], [7.98, 1.02, 5.5], [0.25, 1.77, 10.01], [6.33, 4.88, 0.98], [0.62, 8.62, 3.99], [9.73, 9.44, 10.46], [0.28, 5.92, 0.09], [3.13, 2.05, 0.35], [1.28, 8.47, 7.28], [0.97, 3.33, 1.57], [2.54, 2.0, 7.61], [1.32, 0.28, 1.58], [5.42, 1.35, 6.67], [3.47, 5.34, 4.45], [7.47, 2.88, 3.79], [8.72, 7.27, 4.82], [9.24, 7.51, 1.75], [3.03, 5.84, 7.51], [1.91, 10.29, 9.39], [6.55, 2.36, 1.6], [0.57, 3.78, 8.39], [0.15, 5.96, 2.99]]}}, "density": {"method": "The volume that VASP's r²SCAN+rVV10 gave after the learned potential's quench.", "known_error": "It was 4% from the measured density (root mean square) in 45 oxide glasses and dense films.", "g_per_cm3": 5.05}, "thermal_conductivity": {"method": "Calculated by the harmonic theory of Allen and Feldman, in r²SCAN+rVV10 without spin, by our plane-wave PAW DFT code. That relaxed the cell's atoms again at its volume, to 0.003 eV/Å, and found its force constants by perturbation theory, at 500 eV and Γ. They were interpolated to 4×4×4 wavevectors, with the long-ranged forces of the Born charges. A mode's diffusivity sums its couplings to the others by the heat flux, and we gave that sum's delta function a Gaussian's standard deviation of 1.4 meV, which is four spacings of the lower half of the modes. The modes have Bose–Einstein statistics, and the structure is frozen at every temperature. Anharmonicity, the long free paths of sound waves, any electrons' heat and a film's interfaces are left out.", "known_error": "It usually reads low, and it failed its check on films. For about 55 bulk oxide glasses at room temperature, it gave a median 0.8 of the measured value, and 0.65 to 1.1 for eight in ten. About a quarter of those were measured as diffusivities, which we multiplied by our own heat capacities. For 19 oxide and nitride films the median was 0.8 too, but that range was 0.5 to 1.6, and it predicted the changes between one laboratory's films no better than assuming none. In–Zn and In–Ga–Zn oxides read 0.45 to 0.75, and no oxide of Hf or Zr could be checked. Other temperatures are nearly unchecked, and the cold values can be much lower still, as Si₃N₄'s was at 100 K.", "at_300_k_w_per_m_k": 1.03, "along_x_y_and_z_at_300_k_w_per_m_k": [0.971, 1.0, 1.11], "by_temperature_w_per_m_k": {"100 K": 0.406, "150 K": 0.623, "200 K": 0.797, "250 K": 0.93, "300 K": 1.03, "400 K": 1.16, "500 K": 1.24, "600 K": 1.28}}, "dielectric_response": {"method": "Perturbation theory in r²SCAN+rVV10 by our DFT code, on a shifted 2×2×2 mesh, with the ions' part from the harmonic modes at Γ. One soft mode can dominate that part in a cell.", "known_error": "These weren't themselves checked against measurements. In 356 oxide cells both constants were a median 2% above those of a method in VASP, whose static constant erred by about 25% against measured oxides. That one was 1.6 to 1.8 times too high for five of nine films with much La or Zr, and only 0.4 to 0.6 of the four highest measured constants, those of Nb₂O₅, SrTa₂O₆, LaLuO₃ and a bismuth borate.", "electronic_dielectric_constant": 3.18, "static_dielectric_constant": 10.4, "mean_born_charges_e": {"Al": 2.85, "Hf": 4.5, "O": -2.01}}, "run_times": ["r²SCAN+rVV10 relaxation, perturbation theory with a field and Allen–Feldman sums in our DFT code (100 atoms): 495 s on 16 vCPUs (AMD EPYC)."]}